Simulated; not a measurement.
{"property": "XPS core-level shifts at a defect", "host": "hexagonal La₂O₃", "formula": "La2O3", "space_group": "P-3m1", "defect": "a vacancy of La next to a vacancy of O", "symbol": "v_La–v_O(-1)", "charge": -1, "series": ["Core-level shifts of the host's atoms around native defects in hexagonal La₂O₃"], "method": "Every value is calculated by DFT, and not measured, in the plane-wave PAW program VASP 6.6.1. The cell has 120 sites, on a lattice from r²SCAN in our DFT code, with one mean-value k-point, a cutoff of 410 eV and the PAW files La and O. The start is the lowest state of this charge in an earlier search of many sites, shapes and spins, in r²SCAN and HSE06. Its relaxation is in the meta-GGA r²SCAN, as a closed shell. That state's bonds, charges and core levels are used to choose at most three atoms, within 5.5 Å of the defect. On that structure, r²SCAN, the screened hybrid HSE06 and the GGA PBEsol give each one's binding energy as the difference of two total energies (ΔSCF), without and with a whole core hole. Its electron leaves the cell, the valence electrons relax, and the atoms and the other core electrons are held. The hole has no spin, and there is no spin–orbit coupling. Such an energy holds a constant of the PAW file, so only its shift is given, from a reference in the same supercell. Our own code aligns each cell with the perfect one by its far atoms' core levels, and takes out the potential of a charged defect's images, as Kumagai and Oba's point charges (Phys. Rev. B 89, 195205) in the crystal's calculated static permittivity. Bader charges are from critic2, with the smooth valence density summed in the whole density's basins, so they can differ from all-electron ones. The warm-ups start from neutral atoms' density, which in a charged cell draws a harmless warning from VASP's mixer (BRMIX).", "definitions": "A positive shift is to a higher binding energy. It's that between two peaks of one sample, with one Fermi level, in the limit of few defects. A defect that moves the Fermi level also moves all the peaks together, which isn't counted. A charged defect's own potential is counted, with no screening by free carriers or by a nearby defect of the other sign. The initial-state part is from the Kohn–Sham core level in the ground state, and the screening part is the rest, which is negative where the electrons screen the hole better than at the reference. The final state is the one that an SCF with a closed shell reached, and there are no satellites, widths or intensities. Few atoms lie beside a dilute defect, so a shift doesn't show that its peak could be seen. A small v is a vacancy.", "lab_check": "This method missed its lab check, whose mark was a mean miss of 25%. On 36 shifts of a host's atom with one or two known bonds changed, r²SCAN's mean miss was 0.63 eV, or 56% of the measured shifts' mean size (59% in HSE06 and 52% in PBEsol). Of the 34 that were measured at 0.3 eV or more, it gave 33 the right sign and 1 almost no shift, but it gave the smaller shift of Si–H in silicon the wrong sign. All are lines of O, C, Si, Ge or As, so no metal's line was checked, and none was measured at a lone defect in a bulk crystal. They are of the same bond at a surface, at an interface or in a film, where its strain, screening and charge differ. Our shift was too large in 13 of the 14 where our defect was charged (mostly O–H), and too small in 15 of the 22 where it was neutral. On 6 shifts between two forms of a guest, mostly in heavily doped or implanted samples, r²SCAN's mean miss was 2.55 eV (89%), with every sign right. Most of that miss is from two shifts in SiO₂ between forms of opposite charge, which it made about 2.5 times too large.", "known_error": "In our tests in r²SCAN, a cell about twice as large moved 35 shifts at 16 charged defects by a mean 0.02 eV (1.5% of their mean size) and at most 0.08, and 12 shifts at 6 neutral ones by a mean 0.04 eV (6%) and at most 0.15, at a deep defect in silicon. A cutoff of 600 eV with harder PAW files for the light elements moved 20 shifts by a mean 0.01 eV (0.7%). Like atoms' core levels in the perfect cells differ by up to 0.04 eV, and mostly by under 0.01, so a shift of under 0.1 eV means little. Searching 61 defects again, with three times the random moves, found a lower state at 7 of their 183 stable charges (4%).", "lines": [{"line": "O 1s", "atom": "O4", "which": "the O whose bonds the defect changes most, or one of several such, which is on or near a site of its own, 2.5 Å from the nearest part of the defect", "neighbours_in_r²SCAN": "3 La at 2.28 to 2.33 Å", "Bader_charge_in_r²SCAN_e": -1.33, "against": "the line of O on the same kind of site in the perfect crystal", "shift_eV": {"r²SCAN": -0.51, "HSE06": -0.56, "PBEsol": -0.52}, "shift_from_the_mean_line_of_all_its_sites_eV": {"r²SCAN": -0.38, "HSE06": -0.43, "PBEsol": -0.39}, "agreement_between_methods": "The three methods agree on the sign. They span 0.05 eV, or 9% of their mean size.", "parts_in_r²SCAN_eV": {"initial_state": -0.48, "screening": -0.03}, "alignment_and_images_included_in_r²SCAN_eV": -0.33, "reference_sites_in_r²SCAN": [{"share": 0.33, "neighbours": "6 La at 2.73 Å", "Bader_charge_e": -1.44, "shift_from_the_mean_eV": -0.26}, {"is_this_atom's": true, "share": 0.67, "neighbours": "4 La at 2.37 to 2.45 Å", "Bader_charge_e": -1.36, "shift_from_the_mean_eV": 0.13}]}], "structure_in_r²SCAN": {"shape": "A 4-fold site of O is empty. A 7-fold site of La is empty. The two empty sites are 2.37 Å apart. Of the host's other atoms, these have drawn together: O–La from 3.68 to 2.77 Å. The empty site of O is of kind 2 of 2, which has 4 La at 2.37 to 2.45 Å in the perfect crystal.", "largest_force_eV_per_Å": 0.03, "triplet_above_the_closed_shell_at_this_structure_and_k_point_eV": 4.06, "nearest_and_most_shifted_atoms": {"columns": "atom, x, y and z (Å from the defect's middle), Bader charge (e), and initial-state shift (eV; La 3d and O 1s) from its own site in the perfect crystal, or for one of the defect's own atoms from its reference", "rows": ["La1 -2.094 -2.303 0.434 +2.06 -0.15", "La2 2.095 -2.305 0.435 +2.06 -0.15", "O3 2.081 2.343 -0.419 -1.33 -0.48", "O4 -2.083 2.348 -0.418 -1.33 -0.48", "O5 1.776 -2.139 -1.953 -1.39 +0.03", "O6 -1.777 -2.140 -1.954 -1.39 +0.03", "O7 0.002 -3.083 1.584 -1.44 +0.11", "La8 0.000 -1.160 -3.123 +2.05 -0.12", "O9 -2.163 -0.239 1.884 -1.42 -0.31", "O10 2.166 -0.241 1.883 -1.42 -0.31", "O11 0.002 3.765 1.938 -1.41 -0.40", "O12 0.001 1.135 -2.957 -1.37 -0.37", "O13 0.001 1.193 3.899 -1.37 -0.12", "La14 0.001 -1.084 3.270 +2.10 -0.09", "La15 -1.937 2.325 3.247 +2.10 +0.08", "La16 1.938 2.325 3.247 +2.10 +0.06", "La17 3.911 -1.127 3.372 +2.08 -0.32", "La18 -3.912 -1.128 3.371 +2.08 -0.32"]}, "primitive_cell_Å": ["3.9352 0.0000 0.0000", "-1.9676 3.4080 0.0000", "0.0000 0.0000 6.1270"], "supercell_matrix": [[2, 4, 0], [2, -2, 0], [-1, -2, -2]], "nearest_image_Å": 13.6}, "run_times": ["r²SCAN relaxation in VASP, with core levels and a triplet's single point (118 atoms): 4,098 s on 16 vCPUs (AMD EPYC).", "r²SCAN relaxation of the perfect cell in VASP, with core levels (120 atoms): 1,021 s on 16 vCPUs (AMD EPYC).", "r²SCAN single point in VASP, and its Bader charges in critic2, 2 runs (118 to 120 atoms): 481 to 665 s each on 16 vCPUs (AMD EPYC).", "r²SCAN single points without a core hole and with each, in VASP, from a semilocal warm-up, 2 runs (118 to 120 atoms): 1,190 to 2,306 s each on 16 vCPUs (AMD EPYC).", "HSE06 single point without a core hole, in VASP, from a semilocal warm-up, 2 runs (118 to 120 atoms): 1,659 to 1,966 s each on 16 vCPUs (AMD EPYC, Intel Xeon).", "HSE06 single point with a core hole, in VASP, from a semilocal warm-up, 3 runs (118 to 120 atoms): 1,027 to 1,683 s each on 16 vCPUs (AMD EPYC, Intel Xeon).", "PBEsol single points without a core hole and with each, in VASP, from a semilocal warm-up, 2 runs (118 to 120 atoms): 325 to 1,007 s each on 16 vCPUs (AMD EPYC).", "PBEsol single point without a core hole, in VASP, from a semilocal warm-up (120 atoms): 292 s on 16 vCPUs (AMD EPYC)."]}